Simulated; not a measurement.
{"formula": "PbCd(BO3)2", "space_group": "R-3", "property": "effective masses", "method": {"name": "r²SCAN without spin–orbit coupling or phonons, as the bare bands' conductivity masses, averaged over each edge's carriers at 300 K", "program": "The DFT code and BoltzTraP2 26.3.1", "known_error": "In our tests against HSE06 with spin–orbit coupling, r²SCAN's mean masses were 8% off for the electrons of 12 semiconductors and 13% off for the holes of nine, which were mostly too light."}, "notes": ["A carrier's mass is the harmonic mean over directions.", "The distance to the next band is the least at one k-point, among the states within 0.1 eV of the edge.", "Spin–orbit coupling on its heavy atoms can change the masses markedly.", "Coordinates of k are in the reciprocal axes of the conventional cell.", "The remaining notes are on the crystal's structure and ground state.", "The gap of an oxide of Zn, Cd, In or tetravalent Sn in r²SCAN is often half the real one."], "structure": {"cell": {"a": 4.934, "c": 16.084}, "sites": [["Pb", "3a", 0, 0, 0], ["Cd", "3b", 0, 0, 0.5], ["B", "6c", 0, 0, 0.2554], ["O", "18f", 0.0085, 0.2831, 0.7459]], "relaxed_in": "r²SCAN", "starting_structure": "a calculated one, made by putting other elements into a structure from the Materials Project or the Crystallography Open Database and relaxing it with the learned potential PET-OMat"}, "values": {"electron_mass_mₑ": 0.54, "electron_masses_by_direction_mₑ": {"in the ab plane": 0.44, "along c": 1.1}, "electron_density_of_states_mass_mₑ": 0.57, "effective_density_of_conduction_states_at_300_K_per_cm3": 1.1e+19, "conduction_bottom_at": "Γ", "distance_to_the_next_conduction_band_eV": 4.05, "hole_mass_mₑ": 1.6, "hole_masses_by_direction_mₑ": {"in the ab plane": 1.4, "along c": 2.8}, "hole_density_of_states_mass_mₑ": 5.1, "effective_density_of_valence_states_at_300_K_per_cm3": 2.9e+20, "valence_top_at": "zone-boundary point k = (0, 0.5, 1)", "distance_to_the_next_valence_band_eV": 0.35}, "ground_state": {"method": "r²SCAN", "program": "dft", "energy_above_hull_meV_per_atom": 0, "magnetic_order": "none"}, "run_times": {"this_property": ["r²SCAN single point with band energies (10 atoms, 98 k-points, bands at 114 k-points): 7 s on 4 vCPUs (AMD EPYC).", "r²SCAN single point with band energies, 4 runs (10 atoms, 98 k-points): from 8 s (bands at 298 k-points) to 12 s (bands at 320 k-points) on 16 vCPUs, summing to 39 s.", "BoltzTraP2, band interpolation and Boltzmann transport (10 atoms, 3 bands, 634 irreducible k-points): 9 s on 4 vCPUs (Intel Xeon).", "Together these used 11 vCPU-minutes."]}}